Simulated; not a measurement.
{"formula": "BaMnCl6", "space_group": "C2/c", "property": "electric field gradients and quadrupole couplings", "method": {"name": "r²SCAN+U+rVV10 (U = 1.7 eV on Mn)", "program": "dft", "known_error": "In our tests on 74 crystals, none a known magnet or with a U, 83 quadrupole couplings lay typically 10% from the measured ones, but small ones can be far off, and in four salts with nearly degenerate d orbitals Fe's Mössbauer splittings were mostly 1.6 to 3 times too large."}, "notes": ["The gradients are for atoms at rest. Vzz is the tensor's principal value of largest size. A coupling is the size of eQVzz/h, for the isotope's tabulated quadrupole moment Q (Stone, IAEA, INDC(NDS)-0833, 2021). A site's number counts its element's sites in the structure's order.", "The gradients are those of the magnetic state, whose order, uneven filling of the orbitals or slight distortion can give a site a gradient or an asymmetry that the structure's symmetry forbids. Where it makes a site's atoms differ, the largest is given. An NQR line leaves out the hyperfine field of that order, which would split it.", "The remaining notes are on the crystal's structure and ground state.", "In our tests on five chlorides and bromides, the gap in r²SCAN with a U was up to 1.5 eV too narrow.", "r²SCAN+U+rVV10 can choose the wrong magnetic order, or give one to a crystal that really has none."], "caution": "The crystal's structure or ground state is in some doubt; see the notes after the results.", "values": {"sites": {"Ba": {"Vzz_1e21_V_per_m2": -2.68, "asymmetry": 0.14, "isotope": "137Ba", "quadrupole_coupling_size_MHz": 15.3, "highest_NQR_line_MHz": 7.67}, "Mn": {"Vzz_1e21_V_per_m2": -1.96, "asymmetry": 0.12, "isotope": "55Mn", "quadrupole_coupling_size_MHz": 15.7, "highest_NQR_line_MHz": 4.68}, "Cl1": {"Vzz_1e21_V_per_m2": 19.5, "asymmetry": 0.11, "Vzz_axis": "towards a neighbouring Mn", "isotope": "35Cl", "quadrupole_coupling_size_MHz": 38.5, "highest_NQR_line_MHz": 19.3}, "Cl2": {"Vzz_1e21_V_per_m2": 18.5, "asymmetry": 0.39, "Vzz_axis": "towards a neighbouring Mn", "isotope": "35Cl", "quadrupole_coupling_size_MHz": 36.6, "highest_NQR_line_MHz": 18.8}, "Cl3": {"Vzz_1e21_V_per_m2": 17.9, "asymmetry": 0.16, "Vzz_axis": "towards a neighbouring Mn", "isotope": "35Cl", "quadrupole_coupling_size_MHz": 35.5, "highest_NQR_line_MHz": 17.8}}}, "structure": {"cell": {"a": 9.534, "b": 8.652, "c": 10.222, "beta": 91.07}, "sites": [["Ba", "4e", 0, 0.5253, 0.25], ["Mn", "4c", 0.25, 0.25, 0], ["Cl", "8f", 0.0215, 0.1967, 0.9499], ["Cl", "8f", 0.2042, 0.2288, 0.2197], ["Cl", "8f", 0.2, 0.5095, 0.0031]], "relaxed_in": "r²SCAN+U+rVV10 (U = 1.7 eV on Mn)", "starting_structure": "a calculated one from the Alexandria database"}, "ground_state": {"method": "r²SCAN+U+rVV10", "program": "dft", "energy_above_hull_meV_per_atom": 0, "magnetic_order": "ferromagnetic", "kind_of_order_is_decided_in_this_method": false}, "notes_on_the_results": {"notes": ["By Löwdin's projections, Cl1's p orbital along the axis of Vzz holds 1.60 electrons, and the two across it 1.90 each on average; Cl2's p orbital along the axis of Vzz holds 1.61 electrons, and the two across it 1.89 each on average; Cl3's p orbital along the axis of Vzz holds 1.61 electrons, and the two across it 1.88 each on average. These counts move charge from anions to cations, so they compare only between sites with like neighbours, and to about 0.03 electron. In our tests such counts followed large changes of a gradient, but not always those of about 10%.", "The remaining notes are on the crystal's structure and ground state.", "The magnetic order is undecided, since the lowest states are too close to rank with confidence.", "The gap depends on the order: in r²SCAN+U+rVV10 and on the same k-points, another state, with opposed spins and no net moment, has a gap that is 0.08 eV wider."]}, "run_times": {"this_property": ["r²SCAN+U+rVV10 single point with electric field gradients (16 atoms, 100 k-points, spin-polarised): 60 s on 16 vCPUs (Intel Xeon).", "r²SCAN+U+rVV10 single point (16 atoms, 100 k-points, spin-polarised): 59 s on 16 vCPUs (Intel Xeon).", "Together these used 32 vCPU-minutes."]}}